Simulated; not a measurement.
{"formula": "BaCaMgSbP", "space_group": "Cmc2_1", "property": "Raman spectrum", "method": {"name": "harmonic modes at Γ, from force constants by displacements in r²SCAN+rVV10, and Born charges and Raman tensors by perturbation theory in r²SCAN, with Placzek's formula for a powder's areas at 532 nm and 300 K, off resonance", "program": "The DFT code, with our own scripts for the modes, their symmetries and their areas", "known_error": "In our tests on 40 insulators, half of 110 measured Raman lines were met within 1.4%, and nine in ten within 7%; the line of largest area was the one that is measured strongest in 8 of 10 crystals (whose spectra we took from memory), and no efficiency was set against a measured one."}, "notes": ["Strongest means of largest area. Widths aren't calculated, and a narrow line may stand taller.", "Only a few kinds of bond are examined in naming a mode's motion, so it may also stretch others.", "Stability away from Γ wasn't calculated.", "The values leave out spin–orbit coupling.", "The remaining notes are on the crystal's structure and ground state.", "Without spin–orbit coupling, a narrow gap in r²SCAN+rVV10 of a compound of Sb, Te, Hg or Tl can be too wide as well as too narrow."], "caution": "Some of these results are doubtful; see the notes after them.", "structure": {"cell": {"a": 4.514, "b": 17.364, "c": 7.668}, "sites": [["Ba", "4a", 0, 0.2166, 0], ["Ca", "4a", 0, 0.0333, 0.3654], ["Mg", "4a", 0, 0.4073, 0.1951], ["Sb", "4a", 0, 0.4344, 0.5741], ["P", "4a", 0, 0.1574, 0.6087]], "relaxed_in": "r²SCAN+rVV10", "starting_structure": "a calculated one from the Open Quantum Materials Database"}, "values": {"lines_allowed_by_symmetry": 27, "strongest_line_cm-1": 292, "strongest_line_percent_of_area": 23, "strongest_line_efficiency_1e-9_per_cm_per_sr": 930, "total_efficiency_1e-9_per_cm_per_sr": 4100, "lines": [{"frequency_cm-1": 46, "symmetry": "A1", "area_percent_of_strongest": null, "kinetic_energy_and_motion": "Ba 55%, Sb 36%"}, {"frequency_cm-1": 71, "symmetry": "A2", "area_percent_of_strongest": 12, "kinetic_energy_and_motion": "Ba 84%"}, {"frequency_cm-1": 83, "symmetry": "B2", "area_percent_of_strongest": 2, "kinetic_energy_and_motion": "Ba 78%"}, {"frequency_cm-1": 84, "symmetry": "B1", "area_percent_of_strongest": 9, "kinetic_energy_and_motion": "Ba 55%, Sb 35%"}, {"frequency_cm-1": 88, "symmetry": "A1", "area_percent_of_strongest": 24, "kinetic_energy_and_motion": "Ba 60%, Sb 30%"}, {"frequency_cm-1": 101, "symmetry": "A2", "area_percent_of_strongest": 45, "kinetic_energy_and_motion": "Sb 85%"}, {"frequency_cm-1": 102, "symmetry": "A1", "area_percent_of_strongest": 2, "kinetic_energy_and_motion": "Sb 34%, Ba 29%, Ca 22%"}, {"frequency_cm-1": 104, "symmetry": "B2", "area_percent_of_strongest": 2, "kinetic_energy_and_motion": "Sb 65%, Ba 27%"}, {"frequency_cm-1": 115, "symmetry": "B2", "area_percent_of_strongest": 1, "kinetic_energy_and_motion": "Sb 53%, Ba 37%"}, {"frequency_cm-1": 137, "symmetry": "A1", "area_percent_of_strongest": 27, "kinetic_energy_and_motion": "Ca 56%, Sb 31%"}, {"frequency_cm-1": 140, "symmetry": "B1", "area_percent_of_strongest": 9, "kinetic_energy_and_motion": "Mg 29%, P 28%, Sb 25%"}, {"frequency_cm-1": 148, "symmetry": "A2", "area_percent_of_strongest": 15, "kinetic_energy_and_motion": "P 53%, Mg 44%"}, {"frequency_cm-1": 159, "symmetry": "B2", "area_percent_of_strongest": 19, "kinetic_energy_and_motion": "Ca 53%, P 26%"}, {"frequency_cm-1": 162, "symmetry": "A2", "area_percent_of_strongest": 3, "kinetic_energy_and_motion": "Ca 99%"}, {"frequency_cm-1": 164, "symmetry": "A1", "area_percent_of_strongest": 65, "kinetic_energy_and_motion": "Ca 69%, Sb 22%"}, {"frequency_cm-1": 167, "symmetry": "A1", "area_percent_of_strongest": 33, "kinetic_energy_and_motion": "P 65%"}, {"frequency_cm-1": 169, "symmetry": "B2", "area_percent_of_strongest": 6, "kinetic_energy_and_motion": "Ca 45%, Mg 37%"}, {"frequency_cm-1": 188, "symmetry": "B1", "area_percent_of_strongest": 3, "kinetic_energy_and_motion": "Ca 64%, P 20%"}, {"frequency_cm-1": 189, "symmetry": "B2", "area_percent_of_strongest": 8, "kinetic_energy_and_motion": "P 54%, Ca 19%"}, {"frequency_cm-1": 211, "symmetry": "A1", "area_percent_of_strongest": 34, "kinetic_energy_and_motion": "Mg 84%"}, {"frequency_cm-1": 236, "symmetry": "A1", "area_percent_of_strongest": 10, "kinetic_energy_and_motion": "P 67%, Mg 25%"}, {"frequency_cm-1": 242, "symmetry": "B2", "area_percent_of_strongest": 2, "kinetic_energy_and_motion": "P 49%, Ca 45%"}, {"frequency_cm-1": 249, "symmetry": "B2", "area_percent_of_strongest": "<1", "kinetic_energy_and_motion": "Mg 49%, P 31%, Ca 19%"}, {"frequency_cm-1": 274, "symmetry": "B2", "area_percent_of_strongest": "<1", "kinetic_energy_and_motion": "Mg 81%"}, {"frequency_cm-1": 292, "symmetry": "A1", "area_percent_of_strongest": 100, "kinetic_energy_and_motion": "Mg 54%, P 33%"}, {"frequency_cm-1": 299, "symmetry": "A2", "area_percent_of_strongest": 1, "kinetic_energy_and_motion": "Mg 55%, P 44%; stretches Mg–P"}, {"frequency_cm-1": 300, "symmetry": "B1", "area_percent_of_strongest": "<1", "kinetic_energy_and_motion": "Mg 55%, P 44%; stretches Mg–P"}], "optical_modes_by_where_symmetry_allows_them": {"Raman": "5A2", "Raman and infrared": "9A1 + 4B1 + 9B2"}, "mean_electronic_permittivity": 8.25}, "ground_state": {"method": "r²SCAN+rVV10", "program": "dft", "energy_above_hull_meV_per_atom": 21, "magnetic_order": "none"}, "notes_on_the_results": {"notes": ["Its lines under 50 cm⁻¹ aren't counted among the strongest, in the shares or in the efficiencies. They lie close to the laser's own line, and their areas go nearly as the inverse square of an unsure frequency. As calculated, and in percent of the strongest line above 50 cm⁻¹, the area is 56 at 46 cm⁻¹.", "In the vibration at 292 cm⁻¹, with the largest move of an atom taken as 0.1 Å, the first-order changes of length include +0.08 Å for Mg–P (2.61 Å long), +0.09 Å for Ca–P (2.85 Å long), −0.07 to −0.06 Å for Mg–Sb (2.90 to 2.94 Å long, and changing most at 2.90) and −0.04 to −0.03 Å for Ba–P (3.17 to 3.25 Å long, and changing most at 3.25).", "With a least direct gap of only 1.14 eV in r²SCAN+rVV10, the Raman strengths are rough, and in our test a gap of 1.2 eV gave ZnO the wrong strongest line. They grow fast as a gap narrows, so any error in the gap shows in them, and a laser of 2.33 eV that is near the real gap, or above it, gives other strengths, by resonance.", "Polar modes are given at their transverse frequencies, with only the Raman area that is scattered within about 15 cm⁻¹ of those. Their longitudinal and oblique waves scatter at other frequencies, up to 332 cm⁻¹, and are left out of the lines, the total and the shares."]}, "run_times": {"this_property": ["r²SCAN+rVV10 finite-difference Γ-point phonons with their ground state (10 atoms, 80 k-points): 99 s on 16 vCPUs (AMD EPYC).", "r²SCAN DFPT permittivity and Born charges with their ground state (10 atoms, 80 k-points, 270-point k-mesh for the density and further k-points of its own for the field's response): 75 s on 16 vCPUs (AMD EPYC).", "r²SCAN DFPT Raman tensors and χ⁽²⁾ with their ground state (10 atoms, 75 k-points, 486-point k-mesh for the density and further k-points of its own for the field's response): 5.1 min on 16 vCPUs (AMD EPYC).", "Together these used 2.1 vCPU-hours."]}}